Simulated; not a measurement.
{"formula": "Mo5Al22", "space_group": "Fdd2", "property": "surface energy and work function", "of": {"face": "(1 0 0)", "termination": "Al, with MoAl at 0.14 Å beneath it as cut"}, "method": {"name": "r²SCAN on a slab", "program": "dft", "known_error": "In our r²SCAN tests, work functions were 0.2 eV too low on average and up to 0.7 (37 faces of 16 crystals), and five elements' mean surface energies within 21% of measurement; compounds' are untested."}, "notes": ["The surface stress is rough: in our test on one face of a metal, it went from 0.8 to 1.9 N/m with the mesh and the thickness.", "The cut parts a slightly buckled plane of atoms, and a face that ends in the whole plane can have very different values.", "The cut breaks 32.3 Al–Al (2.63 to 3.10 Å) and 17.8 Mo–Al (2.62 to 2.81 Å) bonds per nm², for the two new faces together.", "The slab is bare and stoichiometric. A learned potential (PET-OMat) chose its cut and starting positions, from which r²SCAN relaxed it, with its middle held. A reconstruction may have been missed, and no other thickness was tried."], "structure": {"cell": {"a": 9.146, "b": 73.176, "c": 4.901}, "sites": [["Mo", "8a", 0, 0, 0], ["Mo", "16b", 0.0327, 0.141, 0.7692], ["Mo", "16b", 0.1082, 0.3048, 0.7514], ["Al", "16b", 0.0032, 0.3415, 0.7565], ["Al", "16b", 0.0157, 0.1041, 0.8211], ["Al", "16b", 0.0221, 0.2411, 0.5784], ["Al", "16b", 0.0292, 0.4162, 0.8404], ["Al", "16b", 0.04, 0.0188, 0.4983], ["Al", "16b", 0.0409, 0.1221, 0.2988], ["Al", "16b", 0.0688, 0.3242, 0.2455], ["Al", "16b", 0.0727, 0.2222, 0.0924], ["Al", "16b", 0.0849, 0.4354, 0.328], ["Al", "16b", 0.1022, 0.0367, 0.0005], ["Al", "16b", 0.1203, 0.203, 0.5793]], "relaxed_in": "r²SCAN", "starting_structure": "a calculated one from the Materials Project", "slab": {"atoms": 162, "thickness_A": 13.7, "surface_cell": {"a": 4.9, "b": 36.67, "gamma": 93.8}}}, "values": {"surface_energy_J_per_m2": 1.94, "work_function_eV": 4.1, "tensile_surface_stress_averaged_over_directions_N_per_m": 2.4, "outer_atoms_move_out_from_slab_middle_A": {"Al": -0.01}}, "ground_state": {"method": "r²SCAN", "program": "dft", "energy_above_hull_meV_per_atom": 7, "magnetic_order": "none"}, "notes_on_the_results": {"notes": ["Another cut of this face gives 1.81 J/m²."]}, "run_times": {"this_property": ["The learned potential PET-OMat, first guess at the structure, which DFT may not use (54 atoms): 13 s on 4 vCPUs (AMD EPYC).", "The learned potential PET-OMat, screening and relaxations of candidate slabs, 6 runs: from 8 s (at most 112 atoms) to 6.7 min (at most 200 atoms, 9 faces) on 16 vCPUs, summing to 14 min.", "r²SCAN relaxation in a fixed cell, 2 runs (54 atoms, 56 k-points, cell with vacuum): 30 s (5 steps) and 36 s (6 steps) on one H100 GPU.", "r²SCAN relaxation in a fixed cell, 4 runs (162 atoms, 8 k-points, cell with vacuum): from 35 min to 75 min (both of those: 6 steps) on 16 vCPUs, summing to 4.0 h.", "r²SCAN single point, 4 runs (54 atoms): from 3.3 min (132 k-points, cell with vacuum) to 8.6 min (360 k-points) on 16 vCPUs, summing to 23 min.", "r²SCAN single point (54 atoms, 132 k-points, cell with vacuum): 15 s on one H100 GPU.", "r²SCAN single point, 4 runs (162 atoms, 24 k-points, cell with vacuum): 12 to 14 min each on 32 vCPUs, summing to 53 min.", "Together these used 102 vCPU-hours and 81 s of an H100.", "These runs were for 6 cuts of its faces together."]}}